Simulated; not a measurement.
{"formula": "Na3AcS3", "space_group": "R-3", "property": "effective masses", "method": {"name": "r²SCAN+rVV10 without spin–orbit coupling or phonons, as the bare bands' conductivity masses, averaged over each edge's carriers at 300 K", "program": "The DFT code and BoltzTraP2 26.3.1"}, "notes": ["A carrier's mass is the harmonic mean over directions.", "The distance to the next band is the least at one k-point, among the states within 0.1 eV of the edge.", "Spin–orbit coupling on its heavy atoms can change the masses markedly.", "The remaining notes are on the crystal's structure and ground state.", "The gap in r²SCAN+rVV10 is typically 20 to 30% too narrow, by our tests."], "caution": "Some of these results are doubtful; see the notes after them.", "structure": {"cell": {"a": 7.858, "c": 21.068}, "sites": [["Na", "18f", 0.0124, 0.2893, 0.1189], ["Ac", "6c", 0, 0, 0.3339], ["S", "18f", 0.0069, 0.3785, 0.9186]], "relaxed_in": "r²SCAN+rVV10", "starting_structure": "a calculated one from the Alexandria database"}, "values": {"electron_mass_mₑ": 0.38, "electron_masses_by_direction_mₑ": {"in the ab plane": 0.4, "along c": 0.34}, "electron_density_of_states_mass_mₑ": 0.37, "effective_density_of_conduction_states_at_300_K_per_cm3": 5.5e+18, "conduction_bottom_at": "Γ", "distance_to_the_next_conduction_band_eV": 1.05, "hole_mass_mₑ": 3.5, "hole_masses_by_direction_mₑ": {"in the ab plane": 6.7, "along c": 1.8}, "hole_density_of_states_mass_mₑ": 7.6, "effective_density_of_valence_states_at_300_K_per_cm3": 5.2e+20, "valence_top_at": "Γ", "distance_to_the_next_valence_band_eV": 0.0}, "ground_state": {"method": "r²SCAN+rVV10", "program": "dft", "energy_above_hull_meV_per_atom": 49, "magnetic_order": "none"}, "notes_on_the_results": {"on_the_method": {"known_error": "We have no test on bands as narrow as its holes', whose masses depend strongly on the functional, and whose real carriers often hop as small polarons, while in our tests the electrons' masses of 12 semiconductors were 8% off HSE06's."}}, "run_times": {"this_property": ["r²SCAN+rVV10 single point with band energies, 5 runs (14 atoms, 3×3×3 k-mesh): from 12 s (bands at 30 k-points) to 57 s (bands at 320 k-points) on 16 vCPUs (Intel Xeon), summing to 3.8 min.", "r²SCAN+rVV10 single point with band energies, 2 runs (14 atoms, 3×3×3 k-mesh): 36 s (bands at 8 k-points) and 37 s (bands at 1 k-point) on 4 vCPUs (Intel Xeon).", "BoltzTraP2, band interpolation and Boltzmann transport (14 atoms, 8 bands, 492 irreducible k-points): 26 s on 4 vCPUs (AMD EPYC).", "Together these used 67 vCPU-minutes."]}}